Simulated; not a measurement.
{"formula": "TlNpSbO6", "space_group": "Imma", "property": "magnetic ground state among collinear orders", "method": {"name": "r²SCAN+U (U = 1 eV on Np)", "program": "dft", "known_error": "Our tests don't give its error for the magnetic order of a compound of Np or Pu, and it can choose the wrong order, or give one to a crystal that really has none."}, "notes": ["The moments are spins alone, and a site's is that within a sphere whose radius is about 0.4 of its atom's shortest bond.", "A label such as O3 counts that element's sites, in the structure's order.", "The values with spin–orbit coupling rest on a further run, with no atom moved and the spins started along c. All the others leave it out. A small change in an actinide's spin doesn't show that the coupling matters little.", "The moments on neptunium are the spins alone, without the orbital moment, which opposes the spin and is usually as large or larger. The real moments on neptunium, and their order, may be quite different, or they may vanish.", "With spin–orbit coupling a gap in r²SCAN+U is usually too narrow, so it needn't be nearer the real one than the gap without."], "caution": "Some of these results are doubtful; see the notes after them.", "structure": {"cell": {"a": 7.317, "b": 7.823, "c": 10.697}, "sites": [["Tl", "4e", 0, 0.25, 0.5657], ["Np", "4a", 0, 0, 0], ["Sb", "4c", 0.25, 0.25, 0.25], ["O", "4e", 0, 0.25, 0.3172], ["O", "4e", 0, 0.25, 0.9338], ["O", "16j", 0.1984, 0.07, 0.1242]], "relaxed_in": "r²SCAN+U (U = 1 eV on Np)", "starting_structure": "a calculated one from the Alexandria database"}, "values": {"magnetic_order": "antiferromagnetic", "kind_of_order_is_decided_in_this_method": true, "net_moment_μB_per_formula_unit": 0.0, "site_moments_μB": {"Np": [1.05, -1.05], "O3": [0.04, -0.04]}, "with_spin_orbit": {"sizes_of_spin_moments_μB": {"Np": 0.97}}, "without_it_on_the_same_k_points": {"sizes_of_spin_moments_μB": {"Np": 1.05}}, "list_of_orders": [{"order": "the ground state's order (spins opposed in all of the Np–Np pairs at 3.91 Å, all at 6.48 Å and none at 7.32 Å)", "energy_meV_per_magnetic_atom": -10.2}, {"order": "spins opposed in all of the Np–Np pairs at 3.91 Å, half at 6.48 Å and all at 7.32 Å", "energy_meV_per_magnetic_atom": -9.5}, {"order": "spins opposed in all of the Np–Np pairs at 3.91 Å, none at 6.48 Å and none at 7.32 Å", "energy_meV_per_magnetic_atom": -9.0}, {"order": "spins opposed in half of the Np–Np pairs at 3.91 Å, half at 6.48 Å and all at 7.32 Å", "energy_meV_per_magnetic_atom": -4.9}, {"order": "parallel spins", "energy_meV_per_magnetic_atom": 0}]}, "ground_state": {"method": "r²SCAN+U", "program": "dft", "energy_above_hull_meV_per_atom": 43}, "notes_on_the_results": {"notes": ["By their coarse meshes of k-points, the list's energies can be several meV off.", "Spins are opposed in all of the Np–Np pairs at 3.91 Å. The spins form alternating (011) layers, 3.2 Å apart. The pairs that O bridges at over 140° are Np–O–Np at 3.91 Å (140°), all opposed.", "This is the lowest state found from nine collinear starts. The list's distances and energies, per Np, are from rougher runs with fewer k-points, on the structure relaxed from parallel spins. With the two compared states relaxed and with the full k-points, this state lies 10.3 meV per Np below parallel spins. The list leaves out further states, from −4.9 up.", "The electrons with a U may settle in several states, and this is the lowest that a search found in this cell."]}}